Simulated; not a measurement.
{"formula": "C6H18AsCl2NSi2", "space_group": "P-1", "property": "effective masses", "method": {"name": "r²SCAN+rVV10 without spin–orbit coupling or phonons, as the bare bands' conductivity masses, averaged over each edge's carriers at 300 K", "program": "The DFT code and BoltzTraP2 26.3.1"}, "notes": ["A carrier's mass is the harmonic mean over directions.", "The distance to the next band is the least at one k-point, among the states within 0.1 eV of the edge.", "Values are capped at 50 mₑ. A heavier mass is only rough, and the interpolation's noise can make it far too light.", "Coordinates of k are in the reciprocal axes of the conventional cell.", "The remaining notes are on the crystal's structure and ground state.", "In a crystal of molecules, the gap in r²SCAN+rVV10 was typically 35 to 45% narrower than by G₀W₀ in our tests."], "structure": {"cell": {"a": 7.89, "b": 8.51, "c": 11.137, "alpha": 91.08, "beta": 94.83, "gamma": 116.2}, "sites": [["N", "2i", 0.0197, 0.157, 0.2748], ["H", "2i", 0.0203, 0.5355, 0.3372], ["H", "2i", 0.1137, 0.4843, 0.0758], ["H", "2i", 0.1578, 0.5003, 0.4577], ["H", "2i", 0.1919, 0.7314, 0.9475], ["H", "2i", 0.1953, 0.6072, 0.8192], ["H", "2i", 0.1902, 0.3227, 0.0459], ["H", "2i", 0.2676, 0.6649, 0.3562], ["H", "2i", 0.2727, 0.0958, 0.9514], ["H", "2i", 0.2851, 0.8033, 0.5744], ["H", "2i", 0.3224, 0.226, 0.8251], ["H", "2i", 0.3472, 0.0299, 0.5744], ["H", "2i", 0.3572, 0.5384, 0.096], ["H", "2i", 0.4057, 0.7845, 0.8848], ["H", "2i", 0.4416, 0.3581, 0.4223], ["H", "2i", 0.4865, 0.1508, 0.8855], ["H", "2i", 0.4792, 0.305, 0.2754], ["H", "2i", 0.4979, 0.9579, 0.6561], ["H", "2i", 0.4618, 0.4773, 0.6799], ["Si", "2i", 0.1992, 0.3758, 0.2665], ["Si", "2i", 0.2252, 0.9079, 0.7685], ["C", "2i", 0.155, 0.5322, 0.3632], ["C", "2i", 0.2154, 0.4352, 0.1063], ["C", "2i", 0.253, 0.7393, 0.8622], ["C", "2i", 0.3354, 0.1158, 0.8657], ["C", "2i", 0.3492, 0.9266, 0.6301], ["C", "2i", 0.4333, 0.3868, 0.3273], ["As", "2i", 0.1206, 0.016, 0.3296], ["Cl", "2i", 0.1157, 0.8691, 0.1564], ["Cl", "2i", 0.1264, 0.205, 0.6011]], "relaxed_in": "r²SCAN+rVV10", "starting_structure": "a measured one from the Crystallography Open Database"}, "values": {"electron_mass_mₑ": 3.7, "electron_masses_by_direction_mₑ": {"along [110]": 1.3, "at 16° from c": "over 50", "at 17° from [1−10]": "over 50"}, "electron_density_of_states_mass_mₑ": 6.6, "effective_density_of_conduction_states_at_300_K_per_cm3": 4.2e+20, "conduction_bottom_at": "zone-boundary point k = (0, 0.5, −0.5)", "distance_to_the_next_conduction_band_eV": 0.2, "hole_mass_mₑ": 6.5, "hole_masses_by_direction_mₑ": {"at 11° from [10−1]": 3.5, "at 14° from [101]": 7.7, "at 11° from the normal to the ac plane": 20}, "hole_density_of_states_mass_mₑ": 7.0, "effective_density_of_valence_states_at_300_K_per_cm3": 4.7e+20, "valence_top_at": "Γ", "distance_to_the_next_valence_band_eV": 0.02}, "ground_state": {"method": "r²SCAN+rVV10", "program": "dft", "energy_above_hull_meV_per_atom": 91, "magnetic_order": "none"}, "notes_on_the_results": {"notes": ["Electrons, whose edge lies at the zone-boundary point k = (0, 0.5, −0.5): 1.26 mₑ along [110], 77 at 16° from c and 110 at 17° from [1−10], with a harmonic mean of 3.67. Their density-of-states mass, with all bands and valleys, is 6.55 mₑ. At the edge's own wavevector, the next band lies 0.21 eV higher. Among the states within 0.1 eV of the edge, that vertical distance falls to about 0.20 eV.", "The remaining notes are on the crystal's structure and ground state.", "Its volume ends 6% smaller than in the measured structure from which it began. The calculation leaves out thermal and zero-point expansion."], "on_the_method": {"known_error": "We have no test on crystals of molecules or on bands as narrow as its electrons' and holes', whose masses depend strongly on the functional, and whose real carriers often hop as small polarons."}}, "run_times": {"this_property": ["r²SCAN+rVV10 single point with band energies, 6 runs (60 atoms, 18 k-points): from 13 s (bands at 1 k-point) to 88 s (bands at 320 k-points) on 16 vCPUs (Intel Xeon), summing to 6.1 min.", "BoltzTraP2, band interpolation and Boltzmann transport (60 atoms, 5 bands, 558 irreducible k-points): 5 s on 4 vCPUs (AMD EPYC).", "Together these used 98 vCPU-minutes."]}}